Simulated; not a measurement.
{"formula": "BaVSbO6", "space_group": "P-31c", "property": "elastic stiffness", "method": {"name": "r²SCAN, from the stresses under strains of about 1% with the atoms relaxed, at 0 K", "program": "dft", "known_error": "In our tests of r²SCAN on semiconductors and insulators without moments, the bulk modulus was typically 6% from the measured one (167 crystals), and the shear modulus 4%, mostly too high (57)."}, "notes": ["The constants are the independent ones, in Voigt's notation, with x along a and y in the plane of a and b.", "The first three moduli are a polycrystal's, as Hill's means of Reuss's and Voigt's bounds, and they give the sound speeds and the Debye temperature. The hydrostatic bulk modulus is a single crystal's, in the limit of zero pressure. The minimum conductivity is Cahill's estimate of what vibrations alone would carry in the same solid fully disordered, at high temperature, and isn't the crystal's.", "An elastically stable crystal can still have unstable vibrations.", "The values leave out spin–orbit coupling.", "The remaining notes are on the crystal's structure and ground state.", "The gap in r²SCAN is typically 20 to 30% too narrow, by our tests."], "values": {"bulk_modulus_GPa": 97.9, "shear_modulus_GPa": 38.0, "young_modulus_GPa": 101, "poisson_ratio": 0.33, "elastically_stable": true, "elastic_constants_GPa": {"C11": 211, "C12": 115, "C13": 52.1, "C33": 106, "C44": 33.3, "C15": 19.4}, "density_g_per_cm3": 5.04, "hydrostatic_bulk_modulus_GPa": 88.3, "bulk_modulus_bounds_GPa": [88.3, 107], "shear_modulus_bounds_GPa": [32.4, 43.7], "universal_anisotropy_index": 2.0, "bulk_over_shear_modulus": 2.57, "young_moduli_along_x_y_z_GPa": [117, 117, 89.4], "linear_compressibilities_along_x_y_z_per_TPa": [1.85, 1.85, 7.61], "longitudinal_sound_speed_km_per_s": 5.43, "transverse_sound_speed_km_per_s": 2.75, "mean_sound_speed_km_per_s": 3.08, "debye_temperature_K": 373, "minimum_lattice_thermal_conductivity_W_per_m_K": 1.0}, "structure": {"cell": {"a": 5.197, "c": 11.428}, "sites": [["Ba", "2b", 0, 0, 0], ["V", "2c", "1/3", "2/3", 0.25], ["Sb", "2d", "2/3", "1/3", 0.25], ["O", "12i", 0.0142, 0.4034, 0.1543]], "relaxed_in": "r²SCAN", "starting_structure": "a calculated one from the Alexandria database"}, "ground_state": {"method": "r²SCAN", "program": "dft", "energy_above_hull_meV_per_atom": 90, "magnetic_order": "none"}, "run_times": {"this_property": ["r²SCAN relaxation in a fixed cell for the elastic constants, 5 runs (18 atoms, 75 k-points): from 7 s (3 steps) to 17 s (6 steps) on 16 vCPUs (AMD EPYC), summing to 72 s."]}}